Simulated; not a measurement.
{"formula": "SrAuZnSn2", "space_group": "I-4m2", "property": "orbital make-up of the electronic states", "method": {"name": "r²SCAN, with Löwdin's projections of the states", "program": "our DFT code", "known_error": "In our tests on 61 crystals, our DFT code and VASP agreed within 0.05 eV on a centre and 1 point on a share nine times in ten, but another choice of orbitals often changes a share by 10 to 60% of itself, and typically moves a centre by 0.1 eV, or by 0.3 for an early metal's d and 0.7 for a metal's p."}, "notes": ["Our DFT code projects the states on free atoms' orbitals, made orthogonal by Löwdin's method, and our own script averages over energy, so counts and shares are approximate.", "A shell's centre is the mean energy of the middle 80% of its filled states, over all its element's atoms, and its marks are the means around their 10% and 90% points. Its count includes its share of the bonds, so a formally empty shell has one too.", "In our tests against measurement (in arXiv:1505.05245 and arXiv:2007.11150), r²SCAN put the d states of Zn and Cd 1.6 to 3.2 eV too high.", "Energies are from the Fermi level, and states are counted down to −12 eV, or −17 for Zn 3d, Sn 5s and Sn 5p. A shell may have gaps between its marks, so its centre is a mean and needn't be a level. Weight in a distant band can pull a mark far out, and the centre too.", "Densities of states are of both spins, and are converged to about 5%, except beside narrow peaks and in dips. Those at the Fermi level are averaged over about 0.1 eV, so beside a steep edge they take in its tail.", "The rest of the states lies in shells that aren't named, such as most elements' outer s, or in no orbital, as between the atoms. Most metals' empty p shells aren't projected on, so their neighbours' counts and shares take in part of that weight.", "The empty d shell of Sr is projected on for the shares, and not for the counts.", "The d shell of Sr is wide enough to take in part of the neighbours' states, so its weight at the Fermi level can be too high.", "These states are calculated without spin–orbit coupling, which would split Au 5d and Sn 5p.", "The remaining notes are on the crystal's structure and ground state.", "r²SCAN puts grey tin, the reference for Sn, about 0.1 eV per atom too far below white tin, the metal (against the real difference in Mehl et al., arXiv:2010.07168). So a metal's formation energy can be about 0.1 eV too high for each Sn atom, as our fit to measured intermetallics also finds, with a wide scatter. That changes its energy above the hull only where elemental Sn is a competing phase."], "values": {"filled_shells": {"Au 5d": {"electrons_per_atom": 9.7, "centre_eV": -5.0, "lower_mark_eV": -5.8, "upper_mark_eV": -3.5}, "Zn 3d": {"electrons_per_atom": 10.0, "centre_eV": -7.74, "lower_mark_eV": -8.0, "upper_mark_eV": -7.4}, "Sn 5s": {"electrons_per_atom": 1.6, "centre_eV": -7.75, "lower_mark_eV": -9.7, "upper_mark_eV": -2.5}, "Sn 5p": {"electrons_per_atom": 3.5, "centre_eV": -2.95, "lower_mark_eV": -6.4, "upper_mark_eV": -0.7}}, "states_at_the_fermi_level_per_eV_per_atom": 0.24, "mean_states_per_eV_per_atom_in_ranges_from_the_fermi_level": {"−1.5 to 0 eV": 0.37, "−0.3 to 0 eV": 0.27, "0 to 0.3 eV": 0.24, "0 to 1.5 eV": 0.31}, "shares_at_the_fermi_level_percent": {"Sn 5p": 51, "Sr 4d": 20, "Au 5d": 6, "Sn 5s": 5, "Zn 3d": 1, "the rest": 17}, "states_at_the_fermi_level_per_eV_per_atom_of_its_element": {"Sr 4d": 0.24, "Au 5d": 0.078, "Zn 3d": 0.008, "Sn 5s": 0.028, "Sn 5p": 0.31}}, "structure": {"cell": {"a": 4.637, "c": 11.598}, "sites": [["Sr", "2a", 0, 0, 0], ["Au", "2c", 0, 0.5, 0.25], ["Zn", "2d", 0, 0.5, 0.75], ["Sn", "4e", 0, 0, 0.3771]], "relaxed_in": "r²SCAN", "starting_structure": "a calculated one from the Alexandria database"}, "ground_state": {"method": "r²SCAN", "program": "our DFT code", "energy_above_hull_meV_per_atom": 42, "magnetic_order": "none"}, "notes_on_the_results": {"notes": ["Within 1.5 eV of the Fermi level the density of states, per eV and atom and averaged over about 0.1 eV, is highest (0.55) at the lower end of that range. Within 1.5 eV of the Fermi level it is lowest (0.20) at +0.45 eV."]}, "run_times": {"this_property": ["Our DFT code, r²SCAN single point with density of states, 2 runs (5 atoms, 8×8×8 k-mesh, 15×15×15 k-mesh for the density of states): 53 to 66 s each on 4 vCPUs (AMD EPYC).", "Of these, the runs added for the analysis of the shells (methods run: r²SCAN) used 4.4 vCPU-minutes.", "Of these, the runs added for the analysis of the Fermi level (methods run: r²SCAN) used 3.5 vCPU-minutes.", "A calculation may also rest on runs that weren't added for it."]}}